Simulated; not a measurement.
{"formula": "Pt12ZnIn3", "space_group": "P4/mmm", "property": "optical response and colour of a metal", "method": {"name": "r²SCAN", "program": "dft", "known_error": "In our tests on 21 metals, its reflectance near 633 nm missed the measured one by 4 percentage points in the median, but by 19 to 28 in copper, TiN and AuAl₂, and in an earlier test by 38 in VN."}, "notes": ["The spectrum is that of independent particles, without local fields or spin–orbit coupling. The free electrons' damping isn't calculated, but taken as 0.1 eV. The transitions between bands are smeared by 0.1 eV, and their lifetimes, which would smooth peaks and dips, are left out.", "A reflectance is a flat surface's at normal incidence, and the colour is that of its mirror reflection in daylight. They and ε are means over polarisations. The film is free-standing and has that mean ε, and the sunlight is AM1.5G. The sphere is far smaller than the wavelength, and a value for a range is a mean over photon energy.", "The lowest plasmon is taken as the first energy at which ε₁ rises through zero with an ε₂ under 2, or under 5 if that zero is sharp. The strongest peak of energy loss can lie far higher. Over 8 eV ε₁ often grazes zero, so the plasmon can be many eV wide, and another zero could have counted. Its energy hasn't been tested against measurement."], "structure": {"cell": {"a": 3.991, "c": 15.894}, "sites": [["Pt", "1a", 0, 0, 0], ["Pt", "1b", 0, 0, 0.5], ["Pt", "2g", 0, 0, 0.246], ["Pt", "4i", 0, 0.5, 0.118], ["Pt", "4i", 0, 0.5, 0.3728], ["Zn", "1c", 0.5, 0.5, 0], ["In", "1d", 0.5, 0.5, 0.5], ["In", "2h", 0.5, 0.5, 0.2451]], "relaxed_in": "r²SCAN", "starting_structure": "a calculated one from the Alexandria database"}, "values": {"unscreened_plasma_energy_of_free_electrons_eV": 4.73, "least_unscreened_plasma_energy_over_polarisations_eV": 4.27, "polarisation_of_plasmon_and_onset": "across c", "lowest_plasmon_eV": 22.83, "interband_onset_eV": null, "reflectance_percent": {"450 nm": 60, "550 nm": 70, "633 nm": 64, "650 nm": 62}, "permittivity_at_633_nm": {"ε1": 3.4, "ε2": 42}, "interband_ε2": {"0.5 eV": 29, "0.75 eV": 31, "1 eV": 31, "1.25 eV": 25, "1.5 eV": 26, "2 eV": 43, "3 eV": 14, "5 eV": 6.7}, "colour_CIELAB": {"L*": 86, "a*": -4, "b*": 6, "C*": 7}, "sunlight_absorbed_by_an_opaque_piece_percent": 37, "daylight_through_a_10_nm_film_percent": 13, "width_of_hyperbolic_range_eV": 0.0, "absorption_of_a_small_sphere_in_water_um2_per_um3": {"400 to 700 nm": 12, "700 to 1350 nm": 4.5}, "mean_interband_ε2_from_800_to_2500_nm": 28}, "ground_state": {"method": "r²SCAN", "program": "dft", "energy_above_hull_meV_per_atom": 4, "magnetic_order": "none"}, "notes_on_the_results": {"notes": ["The free electrons' plasma energy is 4.73 eV (4.9 across c and 4.3 along c). The plasmon is given for light polarised across c, where the crystal conducts best. That polarisation's ε₁ first rises through zero at 1.26 eV, but with an ε₂ of 27 that is too damped to count as a plasmon. The lowest zero that is sharp, or has little loss, is the plasmon at 22.83 eV.", "Up to 8 eV, the mean ε₂ of the transitions between bands has a local peak of 43 at 2.0 eV. For light polarised across c, the ε₂ of the transitions between bands is already over 1 at 0.3 eV, the lowest energy that is looked at, so no onset is given. A clear window, in which it stays under 1 just above the plasmon, is looked for only where the plasmon lies under 5 eV.", "The absorption of a small sphere of it in water has no strong, clear peak between 0.5 and 5 eV, but rises to 65 μm² per μm³ by 5 eV. The sphere's plasmon needs ε₁ near −3.5 and a small ε₂."]}, "run_times": {"this_property": ["r²SCAN single point with independent-particle optics (16 atoms, 256 k-points, 128-point k-mesh for the optics, 273 bands, k·p interpolation between the k-points): 6.5 min on 4 vCPUs (Intel Xeon)."]}}